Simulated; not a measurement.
{"formula": "Hf2Ni3Cu2", "space_group": "C2/m", "property": "electric field gradients and quadrupole couplings", "method": {"name": "r²SCAN", "program": "our DFT code", "known_error": "In our tests on 74 crystals, 83 quadrupole couplings of various elements lay typically 10% from the measured ones, and within 25% four times in five, though small ones can be far off."}, "notes": ["The gradients are for atoms at rest. Vzz is the tensor's principal value of largest size. A coupling is the size of eQVzz/h, for the isotope's tabulated quadrupole moment Q (Stone, IAEA, INDC(NDS)-0833, 2021). A site's number counts its element's sites in the structure's order.", "Spin–orbit coupling is left out, which can move the gradients at and beside Hf. In our tests it moved some heavy elements' by next to nothing, and Bi's in Bi₂Se₃ by over half."], "caution": "Some of these results are doubtful; see the notes after them.", "structure": {"cell": {"a": 8.569, "b": 3.891, "c": 6.257, "beta": 112.3}, "sites": [["Hf", "4i", 0.3594, 0, 0.2282], ["Ni", "2a", 0, 0, 0], ["Ni", "4i", 0.3543, 0, 0.807], ["Cu", "4i", 0.1232, 0, 0.433]], "relaxed_in": "r²SCAN", "starting_structure": "a calculated one from the Alexandria database"}, "values": {"sites": {"Hf": {"Vzz_1e21_V_per_m2": -10.8, "asymmetry": 0.6, "isotope": "177Hf", "quadrupole_coupling_size_MHz": 878, "highest_NQR_line_MHz": 181}, "Ni1": {"Vzz_1e21_V_per_m2": 5.19, "asymmetry": 0.22, "isotope": "61Ni", "quadrupole_coupling_size_MHz": 20.3, "highest_NQR_line_MHz": 10.2}, "Ni2": {"Vzz_1e21_V_per_m2": 5.52, "asymmetry": 0.49, "isotope": "61Ni", "quadrupole_coupling_size_MHz": 21.6, "highest_NQR_line_MHz": 11.2}, "Cu": {"Vzz_1e21_V_per_m2": -2.39, "asymmetry": 0.43, "Vzz_axis": "at 41° to its shortest bond (to Ni)", "isotope": "63Cu", "quadrupole_coupling_size_MHz": 12.7, "highest_NQR_line_MHz": 6.55}}}, "ground_state": {"method": "r²SCAN", "program": "our DFT code", "energy_above_hull_meV_per_atom": 77, "magnetic_order": "none"}, "notes_on_the_results": {"notes": ["By Löwdin's projections, Cu's d orbitals hold 9.67 electrons, and dxy + dx²−y² − (dxz + dyz)/2 − dz² is +0.01, with z along the axis of Vzz. These counts move charge from anions to cations, so they compare only between sites with like neighbours, and to about 0.03 electron. A positive imbalance makes Vzz more positive, but uneven p orbitals, which aren't counted, often outweigh it.", "The gradient at Ni1 and Ni2 is less sure than the known error says. In our repeats of gradients over 0.3 × 10²¹ V/m² that passed our other checks, our DFT code's and VASP's sizes differed by over a quarter at 17 of 48 sites of Ni and 12 of 44 of Ir, against 4% of all others.", "At Hf, Ni1 and Ni2, a coarser mesh of k-points may change the gradient by up to a quarter, or by 0.04 × 10²¹ V/m² where it is small."]}, "run_times": {"this_property": ["Our DFT code, r²SCAN single point with electric field gradients, 2 runs (7 atoms): 27 s (1,944 k-points) and 54 s (4,719 k-points) on 16 vCPUs (AMD EPYC).", "Our DFT code, r²SCAN single point (7 atoms, 960 k-points): 26 s on 16 vCPUs (AMD EPYC).", "Together these used 29 vCPU-minutes."]}}